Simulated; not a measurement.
{"formula": "Sr6InCr(BO3)6", "space_group": "R-3", "property": "electric field gradients and quadrupole couplings", "method": {"name": "r²SCAN+U (U = 1 eV on Cr)", "program": "dft", "known_error": "In our tests on 74 crystals, none a known magnet or with a U, 83 quadrupole couplings lay typically 10% from the measured ones, but small ones can be far off, and in four salts with nearly degenerate d orbitals Fe's Mössbauer splittings were mostly 1.6 to 3 times too large."}, "notes": ["The gradients are for atoms at rest. Vzz is the tensor's principal value of largest size. A coupling is the size of eQVzz/h, for the isotope's tabulated quadrupole moment Q (Stone, IAEA, INDC(NDS)-0833, 2021). A site's number counts its element's sites in the structure's order.", "Spin–orbit coupling is left out, which can move the gradients at and beside In. In our tests it moved some heavy elements' by next to nothing, and Bi's in Bi₂Se₃ by over half.", "The gradients are those of the magnetic state, whose order, uneven filling of the orbitals or slight distortion can give a site a gradient or an asymmetry that the structure's symmetry forbids. Where it makes a site's atoms differ, the largest is given. An NQR line leaves out the hyperfine field of that order, which would split it.", "The remaining notes are on the crystal's structure and ground state.", "In our tests on oxides, the gap in r²SCAN with a U missed measured ones by 0.5 eV on average, and was about as often too wide as too narrow.", "r²SCAN+U can choose the wrong magnetic order, or give one to a crystal that really has none."], "caution": "Some of these results are doubtful; see the notes after them.", "structure": {"cell": {"a": 12.094, "c": 9.094}, "sites": [["Sr", "18f", 0.0408, 0.472, 0.3051], ["In", "3a", 0, 0, 0], ["Cr", "3b", 0, 0, 0.5], ["B", "18f", 0.0562, 0.1893, 0.2378], ["O", "18f", 0.0092, 0.2638, 0.1877], ["O", "18f", 0.0287, 0.8738, 0.1464], ["O", "18f", 0.0453, 0.1575, 0.3855]], "relaxed_in": "r²SCAN+U (U = 1 eV on Cr)", "starting_structure": "a calculated one from the Materials Cloud three-dimensional crystals database, as copied in the data set Massive Atomic Diversity"}, "values": {"sites": {"Sr": {"Vzz_1e21_V_per_m2": -5.36, "asymmetry": 0.58, "isotope": "87Sr", "quadrupole_coupling_size_MHz": 39.5, "highest_NQR_line_MHz": 6.41}, "In": {"Vzz_1e21_V_per_m2": -3.59, "asymmetry": 0.0, "Vzz_axis": "along c", "isotope": "115In", "quadrupole_coupling_size_MHz": 67.0, "highest_NQR_line_MHz": 11.2}, "Cr": {"Vzz_1e21_V_per_m2": 0.96, "asymmetry": 0.0, "isotope": "53Cr", "quadrupole_coupling_size_MHz": 3.47, "highest_NQR_line_MHz": 1.73}, "B": {"Vzz_1e21_V_per_m2": 2.72, "asymmetry": 0.19, "isotope": "11B", "quadrupole_coupling_size_MHz": 2.67, "highest_NQR_line_MHz": 1.34}, "O1": {"Vzz_1e21_V_per_m2": -6.04, "asymmetry": 0.49, "isotope": "17O", "quadrupole_coupling_size_MHz": 3.74, "highest_NQR_line_MHz": 1.07}, "O2": {"Vzz_1e21_V_per_m2": -7.73, "asymmetry": 0.62, "isotope": "17O", "quadrupole_coupling_size_MHz": 4.79, "highest_NQR_line_MHz": 1.35}, "O3": {"Vzz_1e21_V_per_m2": 6.25, "asymmetry": 0.97, "isotope": "17O", "quadrupole_coupling_size_MHz": 3.87, "highest_NQR_line_MHz": 1.03}}}, "ground_state": {"method": "r²SCAN+U", "program": "dft", "energy_above_hull_meV_per_atom": 0, "magnetic_order": "ferromagnetic", "kind_of_order_is_decided_in_this_method": false}, "notes_on_the_results": {"notes": ["By Löwdin's projections, In's p orbital along the axis of Vzz holds 0.36 electrons, and the two across it 0.36 each on average. These counts move charge from anions to cations, so they compare only between sites with like neighbours, and to about 0.03 electron. So small an imbalance says little about the gradient.", "Where the asymmetry is near 1, Vzz's sign and axis say little.", "The remaining notes are on the crystal's structure and ground state.", "The magnetic order is undecided, since the lowest states are too close to rank with confidence. The spins lie 7.6 Å or more apart and hardly couple, so they would be paramagnetic at all but the lowest temperatures."]}, "run_times": {"this_property": ["r²SCAN+U single point with electric field gradients (32 atoms, 128 k-points, spin-polarised): 26 s on 16 vCPUs (AMD EPYC).", "r²SCAN+U single point (32 atoms, 128 k-points, spin-polarised): 44 s on 16 vCPUs (AMD EPYC).", "Together these used 19 vCPU-minutes."]}}